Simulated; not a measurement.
{"formula": "Mg3GeTe4", "space_group": "I-42m", "property": "piezoelectric response", "method": {"name": "r²SCAN+rVV10, from the Berry phases and stresses of strained cells, the Born charges and the vibrations at Γ, at 0 K, with the response to a field in r²SCAN", "program": "dft", "known_error": "In our tests of r²SCAN on three crystals like wurtzite, d₃₃ was 2 to 20% from the measured one, and a soft crystal's coefficients, or those whose electrons' and atoms' parts largely cancel, can be much further off."}, "notes": ["The coefficients are the independent ones of one domain, in Voigt's notation, with x along a and y in the plane of a and b. e is for a held strain, and d for a free crystal. Both change sign in the inverted crystal.", "The values leave out spin–orbit coupling.", "The remaining notes are on the crystal's structure and ground state.", "The gap in r²SCAN+rVV10 is typically 20 to 30% too narrow, by our tests."], "structure": {"cell": {"a": 6.502, "c": 13.019}, "sites": [["Mg", "2a", 0, 0, 0], ["Mg", "4d", 0, 0.5, 0.25], ["Ge", "2b", 0, 0, 0.5], ["Te", "8i", 0.2424, 0.2424, 0.1282]], "relaxed_in": "r²SCAN+rVV10", "starting_structure": "a calculated one from the Alexandria database"}, "values": {"largest_longitudinal_e_C_per_m2": null, "largest_longitudinal_d_pC_per_N": null, "largest_shear_d_pC_per_N": null, "size_of_hydrostatic_d_pC_per_N": null, "largest_longitudinal_g_mV_m_per_N": null, "largest_thickness_coupling_k2_percent": null, "largest_shear_thickness_coupling_k2_percent": null, "largest_clamped_film_e31f_C_per_m2": null, "largest_harvesting_figure_GPa": null, "e_C_per_m2": null, "d_pC_per_N": null}, "ground_state": {"method": "r²SCAN+rVV10", "program": "dft", "energy_above_hull_meV_per_atom": 115, "magnetic_order": "none"}, "notes_on_the_results": {"notes": ["No reliable coefficients were found. With the atoms free, the lowest eigenvalue of the elastic constants, which counts a shear's constant twice, is −0.7 GPa. That rests on the vibration at 41 cm⁻¹, a small error in which would change it greatly, so the calculation can't tell whether the crystal is mechanically stable. The lowest eigenvalue belongs to the strain ε₄, with x along a and y in the plane of a and b. What the strained cells gave in r²SCAN+rVV10 follows. Those numbers are for a cell that is held in this shape, and don't count as results. Elastic constants, with the atoms free and no field: C₁₁ = 44.0, C₁₂ = 33.4, C₁₃ = 33.3, C₃₃ = 44.5, C₄₄ = −0.4 and C₆₆ = 6.4 GPa. Piezoelectric stress coefficients, with x along a and y in the plane of a and b: e₁₄ = −0.44 and e₃₆ = −0.20 C/m²."]}, "run_times": {"this_property": ["r²SCAN+rVV10 finite-difference Γ-point phonons with their ground state (8 atoms, 75 k-points): 22 s on 16 vCPUs (AMD EPYC).", "r²SCAN DFPT permittivity and Born charges with their ground state (8 atoms, 75 k-points, further k-points of its own for the field's response): 26 s on 16 vCPUs (Intel Xeon).", "r²SCAN+rVV10 single point with Berry-phase polarisation, 5 runs (8 atoms, 5×5×5 k-mesh): 15 to 34 s each on 4 vCPUs (Intel Xeon), summing to 2.0 min.", "Together these used 21 vCPU-minutes."]}}